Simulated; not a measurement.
{"formula": "Hf2Mn3Ge", "space_group": "P6_3/mmc", "property": "relaxed structure and formation energy", "method": {"name": "r²SCAN", "program": "dft", "known_error": "On magnetic metals in our tests, it missed measured formation enthalpies by 0.08 eV per atom and volumes by 2% on average. Its competing phases and elements may have used any of our builds. Put on one zero, their energies agreed within 0.13 meV per atom in nine of ten, but about one magnetic run in fifty ended in another state."}, "notes": ["A learned potential took the relaxation's first steps, and DFT finished it. No distortion of lower symmetry was looked for, except any that an order of spins or orbitals brings, so the crystal may be unstable against one.", "The values with spin–orbit coupling rest on a further run, with no atom moved and the spins started along c. All the others leave it out.", "The hull is built from a list of measured and predicted phases of these elements, in the same method. Most of those were relaxed by a learned potential and then loosely by DFT, which in a few left the potential's cell as it was.", "In our tests the cohesive energies of 22 transition metals missed by 0.4 eV per atom on average, and a compound carries its elements' errors in proportion.", "The states at the Fermi level are averaged over about 0.1 eV.", "The formation energy is relative to hcp Hf, antiferromagnetic δ-Mn (lower in r²SCAN than its usual form) and diamond Ge.", "Our list of phases has no other structure of this formula, so none was compared.", "A non-collinear magnetic order, of which none was calculated, may be lower.", "r²SCAN can give a metal moments that are too large, or that the real one lacks, and can choose the wrong order.", "r²SCAN's large moments on Mn made several metals' volumes over 5% too large in our tests."], "caution": "Some of these results are doubtful; see the notes after them.", "structure": {"cell": {"a": 5.222, "c": 8.174}, "sites": [["Hf", "4f", "1/3", "2/3", 0.0565], ["Mn", "6h", 0.8282, 0.6564, 0.25], ["Ge", "2a", 0, 0, 0]], "relaxed_in": "r²SCAN", "before_relaxation": {"source": "a calculated one from the Alexandria database", "space_group": "P6_3/mmc", "cell": {"a": 4.971, "c": 8.139}, "sites": [["Hf", "4f", "1/3", "2/3", 0.0678], ["Mn", "6h", 0.8228, 0.6456, 0.25], ["Ge", "2a", 0, 0, 0]]}}, "values": {"formation_energy_eV_per_atom": -0.361, "energy_above_hull_meV_per_atom": 50, "cohesive_energy_eV_per_atom": 4.74, "band_gap_eV": 0.0, "states_at_fermi_level_per_eV_per_atom": 0.47, "unenhanced_sommerfeld_coefficient_mJ_per_K2_per_mol_of_atoms": 1.1, "density_g_per_cm3": 10.23, "volume_Å3_per_atom": 16.09, "magnetic_order": "antiferromagnetic", "kind_of_order_is_decided_in_this_method": true, "net_moment_μB_per_formula_unit": 0.0, "formation_energy_with_spin_orbit_eV_per_atom": -0.364, "band_gap_with_spin_orbit_eV": 0.0, "states_at_fermi_level_with_spin_orbit_per_eV_per_atom": 0.47, "dimensions_of_bonding": 3, "is_polar": false, "nearest_neighbours_Å": {"Mn–Mn": 2.53, "Mn–Ge": 2.57, "Hf–Mn": 2.9}, "neighbours": {"Hf": "9 Mn (3 at 2.90 and 6 at 3.05 Å), 3 Ge at 3.05 Å and 4 Hf (3 at 3.15 and 1 at 3.16 Å)", "Mn": "4 Mn (2 at 2.53 and 2 at 2.69 Å), 2 Ge at 2.57 Å and 6 Hf (2 at 2.90 and 4 at 3.05 Å) [icosahedron]", "Ge": "6 Mn at 2.57 Å and 6 Hf at 3.05 Å [icosahedron]"}, "lowest_mixture_of_other_formulas": [{"formula": "HfMn2", "space_group": "P6_3/mmc", "share_of_atoms": 0.5, "formation_energy_eV_per_atom": -0.192, "structure_is_from": "the Materials Project"}, {"formula": "HfMnGe", "space_group": "P-62m", "share_of_atoms": 0.5, "formation_energy_eV_per_atom": -0.632, "structure_is_from": "the Materials Project"}], "energy_above_that_mixture_meV_per_atom": 50}, "notes_on_the_results": {"notes": ["The relaxed crystal is itself among the listed phases, one from Alexandria.", "In its magnetic order, a distortion strains the crystal by up to 0.2% and shifts atoms by up to 0.04 Å, which is averaged out in the structure that is given."]}, "run_times": {"relaxation_and_ground_state": ["The learned potential PET-OMat, first guess at the structure, which DFT may not use (12 atoms): 11 s on 4 vCPUs (AMD EPYC).", "r²SCAN single point, 2 runs (12 atoms, spin-polarised): 48 s (320 k-points, light settings) and 51 s (75 k-points) on 4 vCPUs.", "r²SCAN relaxation (12 atoms, 320 k-points, spin-polarised, 12 steps): 27 s on 16 vCPUs (AMD EPYC).", "r²SCAN relaxation (24 atoms, 108 k-points, spin-polarised, 6 steps): 2.4 min on 4 vCPUs (Intel Xeon 6975P-C).", "r²SCAN relaxation (12 atoms, 245 k-points, spin-polarised, 6 steps): 5 s on one H100 GPU.", "r²SCAN single point, 6 runs (spin-polarised): from 13 s (12 atoms, 320 k-points, light settings) to 66 s (12 atoms, 600 k-points) on 4 vCPUs, summing to 4.2 min.", "r²SCAN single point, 10 runs (spin-polarised, light settings): from 9 s to 34 s (both of those: 12 atoms, 320 k-points) on 16 vCPUs, summing to 3.8 min.", "r²SCAN single point (24 atoms, 224 k-points, spin-polarised): 4 s on one H100 GPU.", "r²SCAN single point with band energies (24 atoms, 224 k-points, bands at 135 k-points, spin-polarised): 5 s on one H100 GPU.", "r²SCAN single point with density of states (24 atoms, 54 k-points, 432-point k-mesh for the density of states, spin-polarised): 4 s on one H100 GPU.", "r²SCAN+SOC single point with density of states (24 atoms, 54 k-points, 432-point k-mesh for the density of states): 17 min on 16 vCPUs (AMD EPYC).", "Together these used 6.2 vCPU-hours and 18 s of an H100."]}}